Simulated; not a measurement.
{"formula": "Na2UW2O10", "space_group": "P-1", "property": "spin–orbit splittings at the band edges", "method": {"name": "r²SCAN with spin–orbit coupling", "program": "dft", "known_error": "In our tests on 11 semiconductors with no atom heavier than tellurium, r²SCAN's split-off energies were typically 5% under the measured ones (in Carrier and Wei, arXiv:cond-mat/0403409), while its gaps are usually too narrow, and its spin splittings have had only one test against measurement (Sakano et al., arXiv:1205.3005)."}, "notes": ["The bands, and so the gap, were made self-consistent with spin–orbit coupling, with no atom moved.", "The crystal has an inversion, which with time reversal keeps every level twofold, so no band's spins are split.", "Coordinates of k are in the reciprocal axes of the conventional cell.", "The remaining notes are on the crystal's structure and ground state.", "Where empty 5f levels set the gap, that in r²SCAN can be far narrower than a hybrid functional's, and we haven't tested it against measurement.", "With spin–orbit coupling a gap in r²SCAN is usually too narrow, so it needn't be nearer the real one than the gap without."], "values": {"r²SCAN_gap_without_the_coupling_eV": 2.41, "r²SCAN_gap_with_the_coupling_eV": 2.07, "valence_top_at": "zone-boundary point k = (0, 0, 0.5)", "conduction_bottom_at": "zone-boundary point k = (0.5, 0, 0)", "valence_spin_splitting_meV": 0, "valence_spin_splitting_coefficient_α_eV_Å": 0, "conduction_spin_splitting_meV": 0, "conduction_spin_splitting_coefficient_α_eV_Å": 0}, "structure": {"cell": {"a": 6.654, "b": 7.554, "c": 8.495, "alpha": 89.95, "beta": 86.31, "gamma": 73.35}, "sites": [["Na", "2i", 0.0888, 0.1058, 0.2991], ["Na", "2i", 0.1029, 0.5944, 0.3038], ["U", "2i", 0.4944, 0.2506, 0.52], ["W", "2i", 0.3322, 0.0449, 0.8639], ["W", "2i", 0.3348, 0.5427, 0.8629], ["O", "2i", 0.0716, 0.1237, 0.8169], ["O", "2i", 0.0762, 0.593, 0.811], ["O", "2i", 0.2094, 0.322, 0.4994], ["O", "2i", 0.2187, 0.8222, 0.467], ["O", "2i", 0.3241, 0.0686, 0.0746], ["O", "2i", 0.3249, 0.5186, 0.0732], ["O", "2i", 0.3437, 0.7904, 0.8597], ["O", "2i", 0.4028, 0.2746, 0.8152], ["O", "2i", 0.4845, 0.9848, 0.6505], ["O", "2i", 0.4895, 0.5219, 0.6504]], "relaxed_in": "r²SCAN", "starting_structure": "a measured one from the Crystallography Open Database"}, "ground_state": {"method": "r²SCAN", "program": "dft", "energy_above_hull_meV_per_atom": 0, "magnetic_order": "none"}, "notes_on_the_results": {"notes": ["Without the coupling, neither edge is a threefold level that lies clear of the other bands, so no split-off energy is given."]}, "run_times": {"this_property": ["r²SCAN+SOC single point with band energies (30 atoms, 24 k-points, with a search for the band edges over many further k-points): 26 min on 16 vCPUs (AMD EPYC)."]}}